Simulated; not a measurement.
{"formula": "Y5Pd2Au", "space_group": "I4/mcm", "property": "magnetic ground state among collinear orders", "method": {"name": "r²SCAN", "program": "dft", "known_error": "On metals with no moment on V to Ni or in an f shell in our tests, it told rightly whether a magnet has a net moment or is an antiferromagnet in 4 of 7, gave moments to 7 of 18 that have no magnetic order, and made weak magnets' moments several times too large. Its competing phases and elements may have used any of our builds. Put on one zero, their energies agreed within 0.13 meV per atom in nine of ten, but about one magnetic run in fifty ended in another state."}, "notes": ["The moments are spins alone, and a site's is that within a sphere whose radius is about 0.4 of its atom's shortest bond.", "A label such as Y1 counts that element's sites, in the structure's order.", "The values with spin–orbit coupling rest on a further run, with no atom moved and the spins started along c. All the others leave it out.", "The polarisation is averaged over about 0.1 eV."], "caution": "Some of these results are doubtful; see the notes after them.", "values": {"magnetic_order": "ferromagnetic", "kind_of_order_is_decided_in_this_method": false, "net_moment_μB_per_formula_unit": 0.65, "magnetisation_T": 0.038, "site_moments_μB": {"Y1": 0.06, "Y2": 0.04}, "spin_polarisation_at_fermi_level_percent": 3, "with_spin_orbit": {"net_spin_moment_μB_per_formula_unit": 0.58}, "without_it_on_the_same_k_points": {"net_spin_moment_μB_per_formula_unit": 0.58}, "list_of_orders": [{"order": "parallel spins", "energy_meV_per_magnetic_atom": -2.8}, {"order": "no moments", "energy_meV_per_magnetic_atom": 0}]}, "structure": {"cell": {"a": 7.736, "c": 13.31}, "sites": [["Y", "4c", 0, 0, 0], ["Y", "16l", 0.1624, 0.6624, 0.144], ["Pd", "8h", 0.3673, 0.8673, 0], ["Au", "4a", 0, 0, 0.25]], "relaxed_in": "r²SCAN", "starting_structure": "a calculated one from the Alexandria database"}, "ground_state": {"method": "r²SCAN", "program": "dft", "energy_above_hull_meV_per_atom": 37}, "notes_on_the_results": {"notes": ["By their coarse meshes of k-points, the list's energies can be several meV off.", "The magnetic order is undecided, since the lowest states are too close to rank with confidence. One of them has no moments, and the values are for another. DFT often gives a metal weak moments that the real one lacks, so this one's may not be real.", "This is the lowest state found from eight collinear starts. The list's distances and energies, per Y, are from rougher runs with fewer k-points, on the structure relaxed from parallel spins. With the two compared states relaxed and with the full k-points, the best other state lies 3.8 meV per Y higher."]}}